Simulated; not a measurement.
{"formula": "CaAg2SiTe4", "space_group": "I222", "property": "relaxed structure and formation energy", "method": {"name": "r²SCAN+rVV10", "program": "dft"}, "notes": ["A learned potential took the relaxation's first steps, and DFT finished it. No distortion of lower symmetry was looked for, except any that an order of spins or orbitals brings, so the crystal may be unstable against one.", "The values with spin–orbit coupling rest on a further run, with no atom moved. All the others leave it out.", "The hull is built from a list of measured and predicted phases of these elements, in the same method. Most of those were relaxed by a learned potential and then loosely by DFT, which in a few left the potential's cell as it was.", "In our tests the cohesive energies of 22 transition metals missed by 0.4 eV per atom on average, and a compound carries its elements' errors in proportion.", "The formation energy is relative to fcc Ag, fcc Ca, diamond Si and trigonal Te.", "Our list of phases has no other structure of this formula, so none was compared.", "r²SCAN+rVV10 puts Cu's and Ag's filled d levels too high, so such a compound's gap is typically 0.6 to 1.1 eV too narrow, and can close."], "caution": "Some of these results are doubtful; see the notes after them.", "structure": {"cell": {"a": 7.522, "b": 7.887, "c": 7.908}, "sites": [["Ag", "4g", 0, 0.3125, 0], ["Ca", "2b", 0.5, 0, 0], ["Si", "2c", 0, 0, 0.5], ["Te", "8k", 0.1938, 0.1814, 0.3131]], "relaxed_in": "r²SCAN+rVV10", "before_relaxation": {"source": "a calculated one from the Alexandria database", "space_group": "I222", "cell": {"a": 7.484, "b": 7.844, "c": 8.483}, "sites": [["Ag", "4g", 0, 0.3065, 0], ["Ca", "2b", 0.5, 0, 0], ["Si", "2c", 0, 0, 0.5], ["Te", "8k", 0.1947, 0.1877, 0.3246]]}}, "values": {"formation_energy_eV_per_atom": -0.475, "energy_above_hull_meV_per_atom": 70, "cohesive_energy_eV_per_atom": 3.4, "band_gap_eV": 0.0, "states_at_fermi_level_per_eV_per_atom": 0.03, "unenhanced_sommerfeld_coefficient_mJ_per_K2_per_mol_of_atoms": 0.07, "density_g_per_cm3": 5.62, "volume_Å3_per_atom": 29.32, "magnetic_order": "none", "formation_energy_with_spin_orbit_eV_per_atom": -0.467, "band_gap_with_spin_orbit_eV": 0.0, "states_at_fermi_level_with_spin_orbit_per_eV_per_atom": 0.03, "dimensions_of_bonding": 3, "is_polar": false, "nearest_neighbours_Å": {"Si–Te": 2.52, "Ag–Te": 2.74, "Ca–Te": 3.26}, "neighbours": {"Ag": "4 Te (2 at 2.74 and 2 at 3.05 Å) and 1 Ag at 2.96 Å [AgTe₄, with angles of 88, 92, 140 and 178°]", "Ca": "8 Te (4 at 3.26 and 4 at 3.67 Å) [CaTe₈ triangular dodecahedron]", "Si": "4 Te at 2.52 Å [SiTe₄ tetrahedron]", "Te": "1 Si at 2.52 Å, 2 Ag at 2.74 and 3.05 Å and 2 Ca at 3.26 and 3.67 Å"}, "shortest_distances_of_other_pairs_Å": {"Ca–Si": 3.94}, "lowest_mixture_of_other_formulas": [{"formula": "Ag8SiTe6", "space_group": "Pmn2_1", "share_of_atoms": 0.469, "formation_energy_eV_per_atom": -0.085, "structure_is_from": "Alexandria"}, {"formula": "SiTe2", "space_group": "P2_1/c", "share_of_atoms": 0.281, "formation_energy_eV_per_atom": -0.082, "structure_is_by_analogy": true}, {"formula": "CaTe", "space_group": "Fm-3m", "share_of_atoms": 0.25, "formation_energy_eV_per_atom": -1.927, "structure_is_from": "the Materials Project"}], "energy_above_that_mixture_meV_per_atom": 70}, "notes_on_the_results": {"notes": ["The states at the Fermi level are averaged over about 0.1 eV. Its bands overlap so little that this average may be what gives it most of them, so they and the Sommerfeld coefficient are only rough.", "Through its 4 Te, Ag shares edges with 4 Ca, and corners with 4 Ag (Ag–Te–Ag 146°) and 4 Si. Through its 8 Te, Ca shares edges with 8 Ag and 2 Si, and corners with 8 Ca and 4 Si. Through its 4 Te, Si shares edges with 2 Ca, and corners with 8 Ag and 4 Ca.", "No moments survive from a start with parallel spins.", "It has no gap, as the valence and conduction bands overlap, by at least 0.04 eV.", "With spin–orbit coupling it has no gap, as the valence and conduction bands overlap by at least 0.04 eV. Without it there is none, as they overlap by at least 0.04 eV. The two overlaps come from different k-points, so a change in them needn't all be the coupling's."], "on_the_method": {"known_error": "On compounds with a large volume per atom in our tests, it missed measured formation enthalpies by 0.06 eV per atom and volumes by 1.7% on average. Its competing phases and elements may have used any of our builds. Put on one zero, their energies agreed within 0.13 meV per atom in nine of ten, but about one magnetic run in fifty ended in another state."}}, "run_times": {"relaxation_and_ground_state": ["The learned potential PET-MAD, first guess at the structure, which DFT may not use (8 atoms): 16 s on 4 vCPUs (AMD EPYC).", "r²SCAN+rVV10 single point, 5 runs (8 atoms): from 9 s (45 k-points, spin-polarised) to 18 s (6×6×6 k-mesh) on 4 vCPUs, summing to 63 s.", "r²SCAN+rVV10 relaxation (8 atoms, 72 k-points, 6 steps): 15 s on 4 vCPUs (AMD EPYC).", "r²SCAN+rVV10 single point with band energies, 2 runs (8 atoms, 108 k-points): 14 s (bands at 109 k-points) and 44 s (bands at 543 k-points) on 16 vCPUs (AMD EPYC).", "r²SCAN+rVV10 single point with band energies, 2 runs (8 atoms, 108 k-points): 9 s (bands at 23 k-points) and 14 s (bands at 35 k-points) on 4 vCPUs (AMD EPYC).", "r²SCAN+rVV10 single point with density of states (8 atoms, 96 k-points, 768-point k-mesh for the density of states): 14 s on 16 vCPUs (AMD EPYC).", "r²SCAN+rVV10+SOC single point with density of states (8 atoms, 96 k-points, 768-point k-mesh for the density of states): 83 s on 16 vCPUs (Intel Xeon).", "r²SCAN+rVV10+SOC single point with band energies (8 atoms, 96 k-points, bands at 13 k-points): 17 s on 16 vCPUs (AMD EPYC).", "Together these used 54 vCPU-minutes."]}}